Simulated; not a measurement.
{"property": "capture of carriers at a defect's level", "host": "4H-SiC", "formula": "SiC", "space_group": "P6_3mc", "defect": "F on a site of C next to Mg on a site of Si", "symbol": "F_C–Mg_Si", "level": "(+1/0)", "lies_on": "the hexagonal site of C and the quasi-cubic site of Si", "series": ["Capture at the levels of F_C–Mg_Si in 4H-SiC", "Capture at the (+1/0) level of F_C in 4H-SiC, alone and with a neighbouring defect", "Capture at the (+1/0) level of Mg_Si in 4H-SiC, alone and with a neighbouring defect"], "method": "Every value is calculated by DFT, and not measured, in our plane-wave PAW DFT code. Each is under its method's name: the screened hybrid HSE06; DD-r²SCAN, which is r²SCAN with a share of 1/ε∞ = 0.151 of unscreened exact exchange; the middle-range hybrid HISS; or plain r²SCAN, whose gap is too narrow. The cell has 160 sites, on r²SCAN's lattice, with a shifted 2×2×2 k-mesh and smooth cutoffs centred on 510 eV (HSE06 and HISS) and 570 eV (DD-r²SCAN and r²SCAN). Each charge's start came from a search of many sites, shapes and spins in r²SCAN and HSE06, on an earlier build. HSE06 relaxed those starts. To find two states that a downhill path joins, one charge's structure is then given the other charge and relaxed. Each method relaxed both states at those spins, and followed each along the line through the minima, with closed shells kept unpolarised. Lower electronic states were searched for at both minima's structures, and not at the other points. The points take a looser SCF tolerance than the default, which moved a test's energy by under 0.2 meV. Where the carrier leaves its orbital on the defect, the difference of the two curves is extended as a straight line. Levels have Kumagai and Oba's correction (Phys. Rev. B 89, 195205), and count from that method's own band edges. The ions beyond the cell are added, as a second vibration that a point charge displaces, to the relaxation energies, Huang–Rhys factors, light, barriers and cross-sections. Cross-sections follow Alkauskas, Yan and Van de Walle (Phys. Rev. B 90, 075202), on each method's anharmonic curves. All take HSE06's electron–phonon coupling with the bands within 26 meV of the edge, uncorrected for the cell's charge, and a point charge's Sommerfeld factor at HSE06's harmonic mean mass. That analysis is by our own code. There is no spin–orbit coupling, dispersion term, vibrational entropy or narrowing of the gap by vibrations.", "lab_check": {"result": "This kind missed most of the marks that were set before it was compared with measurements. Only its levels passed. The figures are HSE06's, mostly for Si, Ge and GaN, and no gate oxide or silicon nitride was checked.", "levels": "Passed in HSE06 and DD-r²SCAN, and missed in the other two. 55 of 57 were found, and missed by 0.13 eV on average (10% of the gap), and by up to 0.67. DD-r²SCAN's missed by 0.13, HISS's by 0.18 and r²SCAN's by 0.28. Differences within a host missed by 0.14 eV, which is 90% of their mean size, though those over 0.2 eV had the right sign in 93% of pairs. The only three in oxides (Ga₂O₃ and ZnO) were all about 0.4 eV too shallow (34 to 71% of their depth). HSE06's gaps of GaN and AlN are 8% too narrow, and the other hybrids' 5 to 16% too wide. Oxides' gaps may be further off.", "relaxation_energies": "Missed. 20 were too large by 0.17 eV on average (53% of the measured mean), as an offset and not a factor, and the other hybrids' were larger still. In GaN about 0.07 eV of that comes from how the measured ones are defined. Changes within a host were good to 28%, and those over 0.1 eV had the right sign in 96% of pairs. Ten phonon energies were 37% too low, largely as they leave out the ions beyond the cell.", "light": "Missed. All 16 energies were too low, by 0.45 eV on average (17%; DD-r²SCAN's missed by 12% and HISS's by 11%) and by up to 1.3 in ZnO, though changes over 0.2 eV within a host all had the right sign. Ten widths in GaN were within 11% on average, but their order was unreliable.", "cross_sections": "Missed badly. 30 of 44 got a value. The 16 that release under three times their relaxation energy were off by a median factor of 10, and by up to 10⁵. The other 14 were off by a median factor of about 6,000, and by up to 10¹⁰ or more, nearly all too low, as were all 7 at attractive centres.", "barriers": "Missed. The cross-sections' own had a value for only 11, which missed by 0.02 eV on average, or as much as their size. Of the 16 classical barriers on the curves, 8 were under 0.1 eV, and the rest were 0.12 to 2.3 eV. So a high barrier or a small cross-section here doesn't show that the real capture is slow."}, "known_error": "A random sample, of 69 levels of 25 defects, was repeated in HSE06 in a cell about twice as large, at one k-point. In gaps over 2 eV the levels moved by 0.3% of the gap on average, the relaxation energies by 1.5% of their mean and the barriers by 5% of theirs. In narrower gaps those were 1.3%, 7% and 27%, the last mostly in a few cases. Cross-sections typically moved under twofold, but at worst by over 10⁵ (in Ge). By the later, fuller set of those repeats, about one in nine distances between the minima, and one in seven Huang–Rhys factors, moved by 10% or more. Searching 26 crossings in all coordinates changed their barriers by about 20% of their mean, and lowered 5 by over 0.1 eV. In a small cell, VASP's HSE06 repeated 172 sums of the two relaxation energies to 0.3% of their mean in the wider gaps, and to 0.5% in the narrower. In one more it ended in another electronic state, and was 55% higher. A barrier that rests on an extended curve is rough. Searching 61 defects again, with three times the random moves, found a lower state at 7 of their 183 stable charges (4%).", "definitions": "Q is the mass-weighted distance along the straight line from the higher charge's minimum (x = 0) to the lower's (x = 1). A charge's relaxation energy is its energy at the other's structure above its own minimum. Its phonon energy is from the cell's curvature along Q about that minimum, and its Huang–Rhys factor counts the phonons in its relaxation. A barrier on the curves is the least classical energy at which the two states meet, with the carrier at its band's edge. Tunnelling or a crossing off the line can make a real activation energy far lower, and a repulsive centre's field adds to it. Marcus's is (released − λ)²/4λ, for the mean relaxation energy λ, where the two are within twofold. A capture is inverted if it releases more than the final charge's relaxation energy. Light's energies are vertical ones, between the level and that band's edge. They're given where they lie in the gap and both charges keep the carrier on the defect, and don't show that it glows. A width is at half height, for a Gaussian. It takes one vibration along the line for all those in the cell, and so is narrower than they would give wherever soft and stiff ones both take part. A cross-section is for direct capture by many phonons alone, into one final structure, and is the coefficient over √(3kT/m), with the density-of-states mass. It leaves out capture through excited or hydrogen-like states, other vibrations, Auger capture and light, so a real one can be far larger. The carrier is taken to be in its band, though many oxides trap holes by themselves. A host's atom between the sites, with an empty site beside it, has sometimes just swung aside by about 1 Å, with its bonds whole. A small v is a vacancy.", "notes_with_values_in_HSE06_unless_they_name_another_method": ["Some of these results are doubtful; see the notes after them."], "band_gap_eV": {"HSE06": 3.14, "DD-r²SCAN": 3.5, "HISS": 3.68, "r²SCAN": 2.61}, "level_above_valence_band_eV": {"HSE06": 1.99, "DD-r²SCAN": 2.06, "HISS": 2.31, "r²SCAN": 1.56}, "distance_between_the_minima_u½Å": {"HSE06": 2.19, "DD-r²SCAN": 2.3, "HISS": 2.36, "r²SCAN": 2.15}, "longest_move_of_an_atom_Å": {"HSE06": 0.43, "DD-r²SCAN": 0.45, "HISS": 0.46, "r²SCAN": 0.42}, "part_of_each_relaxation_energy_from_ions_beyond_the_cell_eV": 0.09, "states": [{"charge": 1, "net_spin_μB": 0, "structure_in_HSE06": "One Mg lies on a 4-fold site of Si, with 3 C at 2.05 to 2.07 Å and 1 F at 2.09 Å. One F lies on a 4-fold site of C, with 3 Si at 1.87 to 2.32 Å and 1 Mg at 2.09 Å. Those two atoms are 2.09 Å apart.", "relaxation_energy_eV": {"HSE06": 0.8, "DD-r²SCAN": 0.87, "HISS": 0.95, "r²SCAN": 0.75}, "phonon_energy_meV": {"HSE06": 36, "DD-r²SCAN": 36, "HISS": 37, "r²SCAN": 36}, "Huang_Rhys_factor": {"HSE06": 20.0, "DD-r²SCAN": 22.0, "HISS": 24.0, "r²SCAN": 19.0}}, {"charge": 0, "net_spin_μB": 1, "structure_in_HSE06": "One Mg lies on a 4-fold site of Si, with 1 F at 2.06 Å and 3 C at 2.06 to 2.07 Å. One F lies 0.56 Å from a 4-fold site of C, with 2 Si at 1.81 to 2.01 Å and 1 Mg at 2.06 Å. Those two atoms are 2.06 Å apart.", "relaxation_energy_eV": {"HSE06": 0.43, "DD-r²SCAN": 0.51, "HISS": 0.56, "r²SCAN": 0.42}, "phonon_energy_meV": {"HSE06": 34, "DD-r²SCAN": 35, "HISS": 37, "r²SCAN": 33}, "Huang_Rhys_factor": {"HSE06": 11.0, "DD-r²SCAN": 13.0, "HISS": 13.0, "r²SCAN": 11.0}}], "electron_capture": {"reaction": "F_C–Mg_Si(+1) + e⁻ → F_C–Mg_Si(0)", "centre": "attractive", "energy_released_eV": {"HSE06": 1.15, "DD-r²SCAN": 1.44, "HISS": 1.37, "r²SCAN": 1.05}, "barrier_on_the_curves_eV": {"HSE06": "not found, as the level stops moving", "DD-r²SCAN": "not found, as the level stops moving", "HISS": "not found, as the level stops moving", "r²SCAN": "not found, as the level stops moving"}, "Marcus's_barrier_eV": {"HSE06": 0.12, "DD-r²SCAN": 0.21, "HISS": 0.13, "r²SCAN": 0.09}, "emitted_light_eV": {"HSE06": 0.72, "DD-r²SCAN": 0.93, "HISS": 0.81, "r²SCAN": 0.64}, "its_width_at_0_K_eV": {"HSE06": 0.27, "DD-r²SCAN": 0.27, "HISS": 0.27, "r²SCAN": 0.27}, "absorbed_light_that_frees_the_carrier_eV": {"HSE06": 1.94, "DD-r²SCAN": 2.3, "HISS": 2.32, "r²SCAN": 1.8}, "no_cross_section": "The curves give none."}, "hole_capture": {"reaction": "F_C–Mg_Si(0) + h⁺ → F_C–Mg_Si(+1)", "centre": "neutral", "energy_released_eV": {"HSE06": 1.99, "DD-r²SCAN": 2.06, "HISS": 2.31, "r²SCAN": 1.56}, "Marcus's_barrier_eV": {"HSE06": 0.78, "DD-r²SCAN": 0.69, "HISS": 0.8, "r²SCAN": 0.4}, "emitted_light_eV": {"HSE06": 1.2, "DD-r²SCAN": 1.2, "HISS": 1.36, "r²SCAN": 0.8}, "its_width_at_0_K_eV": {"HSE06": 0.44, "DD-r²SCAN": 0.45, "HISS": 0.47, "r²SCAN": 0.42}, "absorbed_light_that_frees_the_carrier_eV": {"HSE06": 2.42, "DD-r²SCAN": 2.57, "HISS": 2.87, "r²SCAN": 1.97}, "direct_multiphonon_cross_section_at_300_K_cm²": {"HSE06": 4.5e-20, "DD-r²SCAN": 3.9e-20, "HISS": 6.3e-21, "r²SCAN": 7.3e-18}, "its_range_among_the_hybrids_in_decades": 0.9, "in_HSE06": {"coupling_eV_per_u½Å": 0.013, "coupling_taken_at": "F_C–Mg_Si(+1)", "Sommerfeld_factor_at_300_K": 1.0, "coefficient_at_300_K_cm³_per_s": 4.1e-13, "cross_section_cm²": {"150 K": 1.4e-20, "450 K": 1.6e-19}, "its_activation_energy_near_300_K_eV": 0.07}}, "agreement_between_methods": {"the_level_lies": {"in the gap's upper half": "HSE06, DD-r²SCAN, HISS and r²SCAN"}, "the_electron's_capture_is": {"inverted": "HSE06, DD-r²SCAN, HISS and r²SCAN"}, "the_hole's_capture_is": {"inverted": "HSE06, DD-r²SCAN, HISS and r²SCAN"}, "range_of_λ_among_the_hybrids_as_percent_of_its_mean": 21}, "atoms_in_HSE06": {"orbital_that_takes_the_carrier": "By Löwdin's projections at x = 0.5 and one k-point, which can make like atoms differ, it has 44% on Si3 (mostly p) and 10% on Si2 (mostly p), and 9% on the half of the atoms that is furthest from the defect.", "bonds_and_near_distances_that_change_most_Å_from_+1_to_0": ["Si2–F1 2.283 → 2.008", "Si1–F1 1.871 → 1.805", "Si5–C6 1.934 → 1.873", "Si3–C4 1.806 → 1.863", "Si3–C5 1.803 → 1.856", "Si4–C5 1.925 → 1.879"], "columns": "atom | place at x = 0, in Å from the defect's middle | move to x = 1, in Å | moments at x = 0 and 1, in μB | Bader charges likewise", "nearest_atoms": ["Mg1 | 0.01 0.95 0.43 | 0.02 -0.04 0.01 | 0.00 0.04 | 1.65 1.65", "F1 | -0.01 -0.95 -0.43 | -0.40 0.11 -0.12 | 0.00 0.07 | -0.95 -1.00", "Si1 | 0.01 -0.87 -2.30 | -0.04 0.01 -0.02 | 0.00 0.02 | 2.91 2.92", "C1 | 1.72 1.86 -0.25 | 0.00 -0.01 0.00 | 0.00 0.01 | -2.89 -2.90", "C2 | -1.70 1.86 -0.25 | 0.01 -0.01 0.01 | 0.00 0.00 | -2.89 -2.89", "C3 | 0.01 0.87 2.49 | 0.01 0.00 0.01 | 0.00 0.01 | -2.88 -2.89", "Si2 | -1.82 -1.92 0.56 | 0.07 0.04 -0.05 | 0.00 0.04 | 2.80 2.84", "Si3 | 1.85 -1.92 0.56 | -0.10 0.08 0.00 | 0.00 0.40 | 2.80 2.25", "C4 | 1.54 -3.54 -0.18 | 0.02 -0.01 0.01 | 0.00 0.04 | -2.85 -2.86", "C5 | 3.10 -0.87 -0.18 | 0.04 0.00 0.01 | 0.00 0.04 | -2.85 -2.86", "C6 | 1.54 -1.76 2.34 | 0.04 -0.02 0.07 | 0.00 0.05 | -2.85 -2.88", "Si4 | 4.67 -1.78 0.45 | -0.01 0.00 0.00 | 0.00 0.03 | 2.85 2.86", "Si5 | 3.12 -2.68 3.00 | 0.00 0.00 0.01 | 0.00 0.03 | 2.84 2.86"]}, "curves_in_HSE06": {"columns": "x | Q in u½Å | the cell's energy in eV above its own minimum, of F_C–Mg_Si(+1) | of F_C–Mg_Si(0). Brackets mark a point that the curve leaves out, as one charge's electrons are changing their state there or before it, and a dash one that wasn't obtained.", "points": ["-1.75 | -3.83 | 2.635 | 2.929", "-1.32 | -2.88 | 1.418 | 1.772", "-0.88 | -1.92 | 0.611 | 1.012", "-0.44 | -0.95 | 0.146 | 0.566", "0.00 | 0.00 | 0.000 | 0.338", "0.25 | 0.55 | 0.046 | 0.233", "0.50 | 1.09 | 0.183 | 0.125", "0.75 | 1.64 | 0.405 | 0.036", "1.00 | 2.19 | 0.709 | 0.000", "1.51 | 3.30 | 1.556 | 0.192", "1.88 | 4.11 | 2.351 | 0.620", "2.29 | 5.01 | 3.384 | 1.411", "2.72 | 5.94 | (4.663) | 2.598"]}, "host_crystal": {"primitive_cell_Å": ["3.0779 0.0000 0.0000", "-1.5390 2.6655 0.0000", "0.0000 0.0000 10.0772"], "supercell_matrix": [[0, 4, 0], [2, -1, -1], [-5, -2, 0]], "nearest_image_Å": 12.3, "means_over_directions_in_r²SCAN": {"optical_permittivity": 6.64, "static_permittivity": 10.0, "mean_longitudinal_optical_phonon_meV": 121}, "masses_of_one_band_and_valley_in_HSE06": {"electron": {"density_of_states": 0.35, "harmonic_mean": 0.34}, "hole": {"density_of_states": 1.6, "harmonic_mean": 0.68}}}, "notes_on_the_results": {"notes_with_values_in_HSE06_unless_they_name_another_method": ["F_C–Mg_Si(0) is never the lowest charge (a negative U), by at least 0.09 eV: +1 and -1 are equal at 1.91 eV from the valence band's edge, though their lowest states and its own aren't all on one kind of site.", "In HSE06, DD-r²SCAN, HISS and r²SCAN the level stops moving along the line before it reaches the conduction band. An excited state, which an extended curve may follow, or other motions could still take it there, so this doesn't show that electrons are captured slowly.", "In HSE06, DD-r²SCAN, HISS and r²SCAN the carrier moves to other atoms on the way to the conduction band, and the curves follow it. Its first orbital might still reach the band."]}, "run_times": ["HSE06 relaxation and search for lower electronic states in our DFT code, 3 runs (160 atoms): 25 to 31 s each on one H100.", "HSE06 in our DFT code: both charges' relaxations, the points of both curves, and the searches for lower electronic states (160 atoms): 221 s on one H100.", "HSE06 relaxation of the perfect supercell, and band edges in the primitive cell, in our DFT code (160 atoms): 17 s on one H200.", "HSE06 electron–phonon couplings with the band edges in our DFT code (160 atoms): 158 s on one H100.", "DD-r²SCAN in our DFT code: both charges' relaxations, the points of both curves, and the searches for lower electronic states (160 atoms): 302 s on one H100.", "DD-r²SCAN relaxation of the perfect supercell, and band edges in the primitive cell, in our DFT code (160 atoms): 17 s on one H200.", "HISS in our DFT code: both charges' relaxations, the points of both curves, and the searches for lower electronic states (160 atoms): 273 s on one H100.", "HISS relaxation of the perfect supercell, and band edges in the primitive cell, in our DFT code (160 atoms): 24 s on one H200.", "r²SCAN in our DFT code: both charges' relaxations, the points of both curves, and the searches for lower electronic states (160 atoms): 1,346 s on 32 vCPUs (AMD EPYC 9755).", "r²SCAN relaxation of the perfect supercell, and band edges in the primitive cell, in our DFT code (160 atoms): 28 s on 32 vCPUs (AMD EPYC)."]}